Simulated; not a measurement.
{"material": "amorphous Si₉₄Al₆ oxynitride with 87% N", "family": "silicate glasses and oxynitrides", "design": {"base": "Si", "second": "Al", "second_percent": 6, "third": null, "third_percent": 0, "fourth": null, "fourth_percent": 0, "nitrogen": 87}, "nominal_atomic_percent": {"Al": 2.53, "N": 50.33, "O": 7.52, "Si": 39.62}, "method": "The learned potential PET-MAD-S 1.6 cooled 6 melts of about 100 atoms (starting temperature 3700 to 4200 K) at 82 to 93 K/ps, with its pressure corrected to DFT's, to 45% of their starting temperature, and then to 300 K in a few ps. r²SCAN+rVV10 then relaxed each glass's atoms and volume at 0 K. Springs kept the hot anions from pairing. So fast a quench leaves more disorder than a real glass has, and the composition may really crystallise or unmix. VASP then calculated the cells in r²SCAN+rVV10 at one k-point, without spin. A cell counts as relaxed if no force is over 0.15 eV/Å. A learned potential proposes how the ions follow a strain or a field, and directions in which it slides are pinned. That can leave one cell's modulus a fifth too high. The moduli are Voigt's averages, an upper bound. Neighbours are counted within 1.32 times the cation's usual distance to its three nearest anions, and their means are over the cations. The mean bond length averages each kind of bond's median. The formation energy is from the elements' crystals and molecules, whose runs had their own cutoff and k-meshes, with no correction. The electrons' responses are plain r²SCAN's. The spectrum is of independent electrons on a finer mesh, with the empty bands raised by HSE06's shift. Tauc's line is fitted where α is 30,000 to 200,000 per cm, and no gap is given where it ends well below the cells' lowest transitions. The index is at 633 nm, from ε∞ in a finite field, with that spectrum's dispersion.", "check_against_measurements": {"summary": "Against measurements on dense films and bulk glasses of oxides and oxynitrides, this method's mean error, and its root-mean-square error in a change, were: density 1% low and 5% (45 cases); Young's modulus 18% low and 21% (29 cases); index 1% high and 3% (34 cases); dielectric constant κ 3% low and 37% (76 cases); Tauc gap 13% low and 23% (31 cases, and 1 with no value). Over amorphous materials of all sorts, they were 1% high and 2% for 50 bond lengths, and 1% high and 13% for 53 coordination numbers. No formation energy or thermal conductivity was compared.", "properties": {"density": {"bar": "met", "least_change_taken_as_resolved": "12%"}, "Young's modulus": {"bar": "missed, with an error in a change of 21% (23% among films), against a bar of 11% and 64% for predicting no change", "least_change_taken_as_resolved": "26%"}, "refractive index": {"bar": "missed, with an error in a change of 4.1% among films, against a bar of 3.5% and 19% for predicting no change", "least_change_taken_as_resolved": "7%"}, "dielectric constant κ": {"bar": "missed, with an error in a change of 37% (45% among films), against a bar of 15% and 90% for predicting no change", "least_change_taken_as_resolved": "45%"}, "Tauc gap": {"bar": "missed, with an error in a change of 23%, against a bar of 9% and 39% for predicting no change", "least_change_taken_as_resolved": "26%"}, "mean bond length": {"bar": "missed, with an error in a change of 2.7% among films, against a bar of 2% and 22% for predicting no change", "least_change_taken_as_resolved": "4%"}, "mean coordination number": {"bar": "missed, with an error in a change of 13% (15% among films), against a bar of 10% and 69% for predicting no change", "least_change_taken_as_resolved": "17%"}}}, "density_g_per_cm3": {"mean": 2.977, "standard_error": 0.012, "cells": 6}, "youngs_modulus_gpa": {"mean": 227.059, "standard_error": 2.736, "cells": 6}, "refractive_index": {"mean": 1.974, "standard_error": 0.008, "cells": 4}, "static_dielectric_constant": {"mean": 8.159, "standard_error": 0.207, "cells": 4}, "tauc_gap_ev": {"mean": 4.726, "standard_error": 0.053, "cells": 4}, "mean_coordination": {"mean": 4.024, "standard_error": 0.014, "cells": 6}, "mean_bond_length_angstrom": {"mean": 1.738, "standard_error": 0.001, "cells": 6}, "formation_energy_ev_per_atom": {"mean": -1.292, "standard_error": 0.013, "cells": 6}, "reuss_lower_bound_on_youngs_modulus_gpa": 220.512, "neighbours": {"Al": {"N": {"number": 3.867, "median_distance_angstrom": 1.905}, "O": {"number": 0.333, "median_distance_angstrom": 1.737}}, "N": {"Al": {"number": 0.191, "median_distance_angstrom": 1.905}, "Si": {"number": 2.865, "median_distance_angstrom": 1.738}}, "O": {"Al": {"number": 0.109, "median_distance_angstrom": 1.737}, "Si": {"number": 1.978, "median_distance_angstrom": 1.637}}, "Si": {"N": {"number": 3.632, "median_distance_angstrom": 1.738}, "O": {"number": 0.381, "median_distance_angstrom": 1.637}}}, "spectrum": {"note": "Near and below the gap it includes the defect states that so fast a quench leaves.", "photon_energy_ev": [3.7, 4.2, 4.7, 5.2, 5.7, 6.2, 6.7, 7.2, 7.7], "epsilon_2": [0.0, 0.009, 0.03, 0.139, 0.416, 0.836, 1.27, 1.884, 2.429]}, "notes_on_the_results": {"remarks": ["HSE06's highest filled and lowest empty levels at Γ, which may be a defect's, lie 4.10, 4.36, 4.35, 4.66 eV apart in the cells. It puts the six levels on each side of the gap 0.92 eV further apart, on average, than r²SCAN does.", "Tauc's line is fitted to the cells' mean r²SCAN spectrum of independent electrons, raised by that much, where α is 30,000 to 200,000 cm⁻¹. α first reaches 10,000 cm⁻¹ at 5.00 eV and 100,000 cm⁻¹ at 6.10 eV.", "The cells' own indices are 1.973, 1.997, 1.967, 1.960, and those cells' mean density is 2.986 g/cm³."]}, "run_times": ["melt and quench on the learned potential PET-MAD-S 1.6 (with VASP's single points, to correct its pressure), 6 runs (97 to 102 atoms): 6,447 to 7,448 s each on 4 vCPUs (AMD EPYC).", "r²SCAN+rVV10 relaxation in VASP, 6 runs (97 to 102 atoms): 280 to 418 s each on 16 vCPUs (AMD EPYC, Intel Xeon).", "r²SCAN response to a field in VASP, 4 runs (100 to 102 atoms): 617 to 903 s each on 16 vCPUs (AMD EPYC, Intel Xeon).", "r²SCAN+rVV10 force constants in VASP, 4 runs (100 to 102 atoms): 332 to 670 s each on 16 vCPUs (AMD EPYC, Intel Xeon).", "r²SCAN+rVV10 elastic constants in VASP, 6 runs (97 to 102 atoms): 542 to 1,172 s each on 16 vCPUs (AMD EPYC, Intel Xeon).", "HSE06 levels in VASP, 4 runs (100 to 102 atoms): 98 to 164 s each on 16 vCPUs (AMD EPYC, Intel Xeon).", "r²SCAN optical spectrum in VASP, 4 runs (100 to 102 atoms): 408 to 582 s each on 16 vCPUs (AMD EPYC, Intel Xeon)."]}